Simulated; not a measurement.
{"material": "amorphous HfO₂ on Ge", "family": "amorphous oxides melted in DFT on cubic channels", "design": {"channel": "Ge", "host": "Hf", "guest": null, "share": 0.4, "nitrogen": 0}, "what": "one periodic stack of amorphous HfO₂ and Ge(001), with two interfaces", "formula": "Hf41Ge88O98", "method": "A stack is periodic, with two abrupt interfaces on Ge(001), and has no native oxide, interlayer, hydrogen or fixed charge. The insulator has just enough extra anions to take the electrons of the faces' cut bonds. The insulator was first melted and quenched between the faces by the learned potential PET-MAD. It was melted again by Langevin dynamics in r²SCAN (420 eV, Γ point, steps of 3 fs, every mass set to 25 u), for 3.6 ps at 4500 K, and cooled over 8.1 ps. The channel was held as the potential had left it, and its outer three planes were freed below 1100 K. Then r²SCAN relaxed it for up to about eight steps at one k-point, with the channel's inner planes held, and lined up the two sides by the potentials at their atoms. The insulator's edges are medians over 6 cells of the glass alone, which PET-MAD quenched and r²SCAN relaxed. They are from PBE0 with 1/ε∞ of exact exchange, in one snapshot of PET-MAD's zero-point and 300 K vibrations. The channel's edges are HSE06's at r²SCAN's lattice, with the valence edge raised as spin–orbit coupling raises r²SCAN's. The code is our DFT code, but for the channel's lattice and spin–orbit shift and the glass's ε∞, which are VASP's.", "check_against_measurements": {"summary": "This method failed its check, on eight pairs whose measured values were already known, all by internal photoemission in one group. The insulator's conduction edge over the channel's valence edge was 0.46 eV off about its mean miss (root mean square), where 0.35 was asked. The same stacks gave about 0.6 without the DFT melt, and one value for every pair would give 0.22. The edge lay 0.4 eV too low on silicon, on average, with ZrO₂'s 0.9 eV too low, and 0.4 eV too high on Ge and GaAs. Barriers for holes weren't scored. The channel's gap, which the barrier for electrons subtracts, is unchecked, as are the density, the permittivity and the bonds.", "properties": {}}, "caveats": ["The channel's faces keep much of the shape that the potential gave them. In trials, about three quarters of silicon's bonds to the insulator outlasted the DFT melt, and a third of Ge's and GaAs's. A silica-rich glass may melt only in part, as half or more of a silica layer's bonds outlasted it too.", "A stack has a gap if r²SCAN gives it over 0.3 eV at its one k-point. The others are averaged in, and the mean is unsound if they are the majority.", "By our own rule, a cell is partly crystallised if its cations' strongest Bragg peak is over half a perfect crystal's. Glassy ones have 0.15 to 0.4 of it, and some lie between.", "The hybrid's gaps of these glasses can miss those of real films by about 2 eV either way. Silica's is 9.9 eV against a measured 8.9 (Afanas'ev and Stesmans, 2000)."], "against_photoemission": "In this design's mean, the insulator's conduction edge over the channel's valence edge is 0.55 eV above one group's measured value, and the barrier for holes is within 0.1 eV of what follows from that group's gap of the insulator. Without the DFT melt, the insulator's conduction edge over the channel's valence edge is 0.64 eV above one group's measured value, and the barrier for holes is within 0.1 eV of what follows from that group's gap of the insulator.", "this_stack": {"electron_barrier_ev": 2.67, "hole_barrier_ev": 2.943, "r2scan_gap_at_one_k_point_ev": 0.133}, "mean_of_all_stacks": {"electron_barrier_ev": 2.605, "hole_barrier_ev": 3.009, "percent_with_a_gap": 80.0}, "partly_crystallised": false, "strongest_bragg_peak_of_the_cations": 0.388, "mean_atom_of_the_channel_faces": {"bonds_to_insulator_anions": 2.0, "bonds_to_insulator_cations": 0.0, "bonds_along_the_face": 0.0, "share_with_under_four_bonds": 0.062}, "largest_force_left_ev_angstrom": 0.137, "without_the_dft_melt": {"electron_barrier_ev": 3.23, "hole_barrier_ev": 2.385}, "share_of_face_bonds_that_outlasted_the_dft_melt": 0.38, "share_of_insulator_bonds_that_outlasted_it": 0.15, "oxygen_oxygen_bonds": 0, "structure_from_learned_potential": {"lattice_angstrom": [[11.361, 0.0, 0.0], [0.0, 11.361, 0.0], [0.0, 0.0, 30.891]], "sites_fractional": [["Ge", 0.9799, 0.9904, 0.4651], ["Ge", 0.2841, 0.2778, 0.4607], ["Ge", 0.0352, 0.5229, 0.4702], ["Ge", 0.2225, 0.7478, 0.4546], ["Ge", 0.509, 0.0279, 0.4531], ["Ge", 0.7243, 0.2345, 0.4641], ["Ge", 0.4751, 0.5019, 0.4665], ["Ge", 0.7557, 0.7835, 0.4622], ["Ge", 0.1298, 0.3818, 0.4185], ["Ge", 0.3785, 0.1447, 0.4085], ["Ge", 0.1072, 0.881, 0.4115], ["Ge", 0.3709, 0.6318, 0.4149], ["Ge", 0.6166, 0.3822, 0.4196], ["Ge", 0.8766, 0.1358, 0.4181], ["Ge", 0.6211, 0.8798, 0.4107], ["Ge", 0.8769, 0.6244, 0.4235], ["Ge", 0.0046, 0.2554, 0.3712], ["Ge", 0.2487, 0.0033, 0.3691], ["Ge", 0.991, 0.7455, 0.3688], ["Ge", 0.2507, 0.5021, 0.3691], ["Ge", 0.5086, 0.2613, 0.366], ["Ge", 0.7552, 0.0064, 0.3688], ["Ge", 0.4985, 0.7492, 0.3679], ["Ge", 0.7507, 0.5018, 0.3734], ["Ge", 0.125, 0.125, 0.3218], ["Ge", 0.375, 0.375, 0.3218], ["Ge", 0.125, 0.625, 0.3218], ["Ge", 0.375, 0.875, 0.3218], ["Ge", 0.625, 0.125, 0.3218], ["Ge", 0.875, 0.375, 0.3218], ["Ge", 0.625, 0.625, 0.3218], ["Ge", 0.875, 0.875, 0.3218], ["Ge", 0.0, 0.0, 0.2758], ["Ge", 0.25, 0.25, 0.2758], ["Ge", 0.0, 0.5, 0.2758], ["Ge", 0.25, 0.75, 0.2758], ["Ge", 0.5, 0.0, 0.2758], ["Ge", 0.75, 0.25, 0.2758], ["Ge", 0.5, 0.5, 0.2758], ["Ge", 0.75, 0.75, 0.2758], ["Ge", 0.125, 0.375, 0.2299], ["Ge", 0.375, 0.125, 0.2299], ["Ge", 0.125, 0.875, 0.2299], ["Ge", 0.375, 0.625, 0.2299], ["Ge", 0.625, 0.375, 0.2299], ["Ge", 0.875, 0.125, 0.2299], ["Ge", 0.625, 0.875, 0.2299], ["Ge", 0.875, 0.625, 0.2299], ["Ge", 0.0, 0.25, 0.1839], ["Ge", 0.25, 0.0, 0.1839], ["Ge", 0.0, 0.75, 0.1839], ["Ge", 0.25, 0.5, 0.1839], ["Ge", 0.5, 0.25, 0.1839], ["Ge", 0.75, 0.0, 0.1839], ["Ge", 0.5, 0.75, 0.1839], ["Ge", 0.75, 0.5, 0.1839], ["Ge", 0.125, 0.125, 0.1379], ["Ge", 0.375, 0.375, 0.1379], ["Ge", 0.125, 0.625, 0.1379], ["Ge", 0.375, 0.875, 0.1379], ["Ge", 0.625, 0.125, 0.1379], ["Ge", 0.875, 0.375, 0.1379], ["Ge", 0.625, 0.625, 0.1379], ["Ge", 0.875, 0.875, 0.1379], ["Ge", 0.0, 0.0032, 0.0925], ["Ge", 0.256, 0.2457, 0.0904], ["Ge", 0.0046, 0.497, 0.0907], ["Ge", 0.2595, 0.747, 0.0914], ["Ge", 0.4986, 0.9994, 0.0897], ["Ge", 0.755, 0.2474, 0.0916], ["Ge", 0.5022, 0.5011, 0.0896], ["Ge", 0.7527, 0.7501, 0.0893], ["Ge", 0.1157, 0.3559, 0.0454], ["Ge", 0.3911, 0.133, 0.0404], ["Ge", 0.1486, 0.8955, 0.0523], ["Ge", 0.3815, 0.6276, 0.04], ["Ge", 0.6351, 0.3742, 0.046], ["Ge", 0.893, 0.14, 0.0451], ["Ge", 0.6212, 0.8747, 0.0431], ["Ge", 0.8927, 0.6327, 0.0442], ["Ge", 0.0162, 0.2395, 0.9816], ["Ge", 0.2423, 0.0293, 0.9961], ["Ge", 0.0487, 0.7564, 0.0082], ["Ge", 0.2738, 0.46, 0.0067], ["Ge", 0.5237, 0.259, 0.9905], ["Ge", 0.7424, 0.0239, 0.0069], ["Ge", 0.5266, 0.7363, 0.9877], ["Ge", 0.7446, 0.5201, 0.0031], ["O", 0.9994, 0.9473, 0.6363], ["O", 0.6456, 0.1128, 0.5742], ["O", 0.5351, 0.1217, 0.7115], ["O", 0.0046, 0.4505, 0.6572], ["Hf", 0.2568, 0.9274, 0.887], ["O", 0.2993, 0.9934, 0.6686], ["Hf", 0.9185, 0.0866, 0.6776], ["O", 0.0161, 0.8534, 0.966], ["O", 0.0933, 0.3912, 0.7322], ["O", 0.7679, 0.4744, 0.95], ["O", 0.7145, 0.7653, 0.8156], ["O", 0.8667, 0.9495, 0.7223], ["Hf", 0.1284, 0.2088, 0.7422], ["Hf", 0.781, 0.2377, 0.5727], ["O", 0.6267, 0.5292, 0.6742], ["Hf", 0.2612, 0.0076, 0.5178], ["O", 0.1377, 0.6026, 0.7973], ["Hf", 0.4096, 0.6517, 0.8737], ["O", 0.2993, 0.9707, 0.9482], ["O", 0.8452, 0.9078, 0.481], ["O", 0.3188, 0.1053, 0.7483], ["O", 0.5352, 0.3057, 0.934], ["O", 0.529, 0.7536, 0.9304], ["O", 0.6898, 0.5988, 0.8816], ["Hf", 0.3789, 0.1501, 0.6812], ["O", 0.4353, 0.0001, 0.5012], ["O", 0.8764, 0.5967, 0.6003], ["Hf", 0.3645, 0.3859, 0.9141], ["O", 0.9315, 0.9011, 0.8386], ["O", 0.2694, 0.9883, 0.579], ["Hf", 0.6363, 0.274, 0.6809], ["Hf", 0.1698, 0.4157, 0.6713], ["O", 0.1919, 0.8438, 0.8283], ["O", 0.9747, 0.838, 0.5587], ["O", 0.2965, 0.2395, 0.8914], ["Hf", 0.8748, 0.5905, 0.8959], ["O", 0.4287, 0.5557, 0.6279], ["O", 0.8778, 0.5883, 0.7247], ["O", 0.3872, 0.4514, 0.751], ["O", 0.7041, 0.7432, 0.733], ["O", 0.2282, 0.2516, 0.6864], ["O", 0.2644, 0.5573, 0.6813], ["O", 0.7249, 0.24, 0.8852], ["O", 0.3302, 0.0296, 0.8391], ["O", 0.947, 0.2239, 0.72], ["Hf", 0.955, 0.0053, 0.5721], ["Hf", 0.6957, 0.9791, 0.5342], ["O", 0.7501, 0.3039, 0.5131], ["O", 0.629, 0.3296, 0.7408], ["Hf", 0.501, 0.0518, 0.7682], ["O", 0.8376, 0.0966, 0.8069], ["O", 0.244, 0.4799, 0.9503], ["O", 0.1639, 0.6724, 0.9853], ["O", 0.6483, 0.1286, 0.9754], ["Hf", 0.0451, 0.7365, 0.8196], ["O", 0.894, 0.0695, 0.8983], ["Hf", 0.7242, 0.0868, 0.9133], ["O", 0.4879, 0.6759, 0.7159], ["O", 0.5198, 0.5865, 0.5113], ["O", 0.6291, 0.6233, 0.998], ["O", 0.6576, 0.3306, 0.6116], ["Hf", 0.2469, 0.9458, 0.7799], ["Hf", 0.1454, 0.9014, 0.6777], ["O", 0.017, 0.4696, 0.5222], ["O", 0.635, 0.947, 0.7767], ["Hf", 0.2748, 0.6301, 0.6169], ["Hf", 0.5367, 0.3985, 0.7876], ["Hf", 0.5506, 0.7121, 0.5563], ["Hf", 0.3853, 0.9057, 0.6165], ["Hf", 0.8061, 0.926, 0.7882], ["O", 0.5583, 0.8979, 0.5731], ["O", 0.7976, 0.9624, 0.9582], ["O", 0.5054, 0.7798, 0.845], ["Hf", 0.2698, 0.4912, 0.8019], ["O", 0.6413, 0.0961, 0.4786], ["O", 0.262, 0.5305, 0.8734], ["O", 0.0883, 0.0661, 0.6997], ["O", 0.192, 0.4514, 0.6069], ["O", 0.2159, 0.3043, 0.7935], ["Hf", 0.9944, 0.0828, 0.8411], ["O", 0.4895, 0.5121, 0.9029], ["O", 0.3808, 0.3533, 0.985], ["O", 0.2456, 0.179, 0.5011], ["O", 0.0319, 0.7513, 0.6728], ["O", 0.9141, 0.1499, 0.6131], ["O", 0.841, 0.4216, 0.7797], ["Hf", 0.9525, 0.7516, 0.6116], ["Hf", 0.7908, 0.6086, 0.7834], ["Hf", 0.3295, 0.2141, 0.8297], ["O", 0.0414, 0.7315, 0.8863], ["O", 0.2863, 0.7521, 0.9023], ["O", 0.8203, 0.7644, 0.9106], ["Hf", 0.658, 0.4218, 0.8987], ["O", 0.0968, 0.6515, 0.5953], ["O", 0.869, 0.3842, 0.588], ["Hf", 0.8235, 0.3035, 0.8309], ["O", 0.987, 0.2538, 0.8405], ["O", 0.3871, 0.7428, 0.5795], ["O", 0.2622, 0.7915, 0.6446], ["O", 0.6477, 0.3849, 0.8352], ["Hf", 0.6268, 0.7116, 0.6734], ["O", 0.5477, 0.8624, 0.655], ["O", 0.0642, 0.0197, 0.5133], ["O", 0.9143, 0.7699, 0.7741], ["O", 0.6146, 0.569, 0.7826], ["O", 0.6717, 0.7956, 0.5121], ["O", 0.4721, 0.0764, 0.63], ["O", 0.731, 0.1167, 0.6665], ["O", 0.116, 0.0785, 0.7913], ["O", 0.3783, 0.387, 0.4848], ["Hf", 0.0195, 0.4881, 0.5868], ["O", 0.7842, 0.9383, 0.5905], ["Hf", 0.6361, 0.0045, 0.6277], ["O", 0.0981, 0.9901, 0.8891], ["Hf", 0.4467, 0.5101, 0.6894], ["O", 0.7884, 0.3757, 0.6759], ["O", 0.6659, 0.9585, 0.8782], ["O", 0.3946, 0.6235, 0.8089], ["Hf", 0.1535, 0.6214, 0.9226], ["O", 0.0065, 0.5394, 0.9325], ["O", 0.415, 0.8881, 0.7681], ["O", 0.1373, 0.6377, 0.4805], ["O", 0.7967, 0.7636, 0.6546], ["O", 0.909, 0.6153, 0.8326], ["Hf", 0.6586, 0.7809, 0.8811], ["Hf", 0.9172, 0.4112, 0.7185], ["O", 0.1522, 0.8558, 0.7388], ["Hf", 0.5411, 0.7428, 0.7788], ["O", 0.2573, 0.8437, 0.4961], ["Hf", 0.8901, 0.7673, 0.7093], ["O", 0.1294, 0.1272, 0.9804], ["O", 0.4624, 0.3217, 0.6738], ["O", 0.8416, 0.093, 0.5328], ["O", 0.6445, 0.6412, 0.6022], ["Hf", 0.7416, 0.4838, 0.6227], ["O", 0.8401, 0.4258, 0.8752], ["Hf", 0.9404, 0.8958, 0.9122], ["O", 0.4944, 0.1989, 0.8031], ["O", 0.4, 0.3829, 0.8365]]}, "structure_after_r2scan_melt": {"lattice_angstrom": [[11.361, 0.0, 0.0], [0.0, 11.361, 0.0], [0.0, 0.0, 30.891]], "sites_fractional": [["Ge", 0.9756, 0.9885, 0.4627], ["Ge", 0.276, 0.2883, 0.4549], ["Ge", 0.0056, 0.5043, 0.4751], ["Ge", 0.223, 0.7302, 0.4611], ["Ge", 0.5081, 0.0126, 0.4564], ["Ge", 0.7138, 0.2255, 0.458], ["Ge", 0.492, 0.4905, 0.4559], ["Ge", 0.777, 0.7666, 0.4632], ["Ge", 0.1211, 0.3926, 0.4159], ["Ge", 0.3743, 0.1327, 0.4135], ["Ge", 0.1197, 0.8773, 0.4161], ["Ge", 0.3697, 0.625, 0.4142], ["Ge", 0.62, 0.371, 0.4106], ["Ge", 0.8712, 0.127, 0.4154], ["Ge", 0.6264, 0.8727, 0.4164], ["Ge", 0.8818, 0.6153, 0.4181], ["Ge", 0.0028, 0.2534, 0.3708], ["Ge", 0.2473, 0.0005, 0.3699], ["Ge", 0.9948, 0.748, 0.3701], ["Ge", 0.2503, 0.502, 0.366], ["Ge", 0.5005, 0.248, 0.366], ["Ge", 0.7481, 0.9997, 0.3681], ["Ge", 0.4988, 0.7499, 0.3704], ["Ge", 0.7538, 0.4985, 0.3691], ["Ge", 0.125, 0.125, 0.3218], ["Ge", 0.375, 0.375, 0.3218], ["Ge", 0.125, 0.625, 0.3218], ["Ge", 0.375, 0.875, 0.3218], ["Ge", 0.625, 0.125, 0.3218], ["Ge", 0.875, 0.375, 0.3218], ["Ge", 0.625, 0.625, 0.3218], ["Ge", 0.875, 0.875, 0.3218], ["Ge", 0.0, 0.0, 0.2758], ["Ge", 0.25, 0.25, 0.2758], ["Ge", 0.0, 0.5, 0.2758], ["Ge", 0.25, 0.75, 0.2758], ["Ge", 0.5, 0.0, 0.2758], ["Ge", 0.75, 0.25, 0.2758], ["Ge", 0.5, 0.5, 0.2758], ["Ge", 0.75, 0.75, 0.2758], ["Ge", 0.125, 0.375, 0.2299], ["Ge", 0.375, 0.125, 0.2299], ["Ge", 0.125, 0.875, 0.2299], ["Ge", 0.375, 0.625, 0.2299], ["Ge", 0.625, 0.375, 0.2299], ["Ge", 0.875, 0.125, 0.2299], ["Ge", 0.625, 0.875, 0.2299], ["Ge", 0.875, 0.625, 0.2299], ["Ge", 0.0, 0.25, 0.1839], ["Ge", 0.25, 0.0, 0.1839], ["Ge", 0.0, 0.75, 0.1839], ["Ge", 0.25, 0.5, 0.1839], ["Ge", 0.5, 0.25, 0.1839], ["Ge", 0.75, 0.0, 0.1839], ["Ge", 0.5, 0.75, 0.1839], ["Ge", 0.75, 0.5, 0.1839], ["Ge", 0.125, 0.125, 0.1379], ["Ge", 0.375, 0.375, 0.1379], ["Ge", 0.125, 0.625, 0.1379], ["Ge", 0.375, 0.875, 0.1379], ["Ge", 0.625, 0.125, 0.1379], ["Ge", 0.875, 0.375, 0.1379], ["Ge", 0.625, 0.625, 0.1379], ["Ge", 0.875, 0.875, 0.1379], ["Ge", 0.9936, 0.0045, 0.0944], ["Ge", 0.2506, 0.2442, 0.0902], ["Ge", 0.0007, 0.495, 0.0889], ["Ge", 0.2507, 0.7518, 0.0901], ["Ge", 0.5033, 0.9967, 0.0885], ["Ge", 0.7504, 0.2536, 0.0913], ["Ge", 0.4972, 0.5046, 0.0905], ["Ge", 0.7537, 0.7486, 0.0908], ["Ge", 0.1074, 0.3509, 0.0429], ["Ge", 0.38, 0.1257, 0.0409], ["Ge", 0.1163, 0.8843, 0.05], ["Ge", 0.371, 0.6268, 0.0409], ["Ge", 0.6251, 0.3785, 0.0458], ["Ge", 0.8825, 0.1333, 0.048], ["Ge", 0.6313, 0.8703, 0.0444], ["Ge", 0.8777, 0.6246, 0.0438], ["Ge", 0.0209, 0.237, 0.974], ["Ge", 0.2162, 0.0218, 0.003], ["Ge", 0.0152, 0.7444, 0.0043], ["Ge", 0.2649, 0.4611, 0.0041], ["Ge", 0.4991, 0.2715, 0.9955], ["Ge", 0.7586, 0.0049, 0.0028], ["Ge", 0.5182, 0.7378, 0.9913], ["Ge", 0.7296, 0.5227, 0.9993], ["O", 0.389, 0.3854, 0.4776], ["O", 0.014, 0.2897, 0.5716], ["O", 0.8045, 0.1771, 0.7725], ["O", 0.2413, 0.2836, 0.5897], ["Hf", 0.3374, 0.8953, 0.906], ["O", 0.4239, 0.4613, 0.686], ["Hf", 0.9117, 0.8287, 0.6881], ["O", 0.4238, 0.8129, 0.8512], ["O", 0.8674, 0.9879, 0.7112], ["O", 0.0765, 0.2811, 0.9241], ["O", 0.2598, 0.5427, 0.5825], ["O", 0.9379, 0.8085, 0.8551], ["Hf", 0.4593, 0.2855, 0.688], ["Hf", 0.82, 0.8438, 0.5688], ["O", 0.4905, 0.5882, 0.8525], ["Hf", 0.3842, 0.8775, 0.5568], ["O", 0.6433, 0.4593, 0.772], ["Hf", 0.8416, 0.5137, 0.8781], ["O", 0.2711, 0.936, 0.9614], ["O", 0.8785, 0.8767, 0.4834], ["O", 0.6674, 0.8801, 0.6062], ["O", 0.679, 0.8872, 0.885], ["O", 0.6687, 0.4186, 0.8706], ["O", 0.1379, 0.628, 0.8216], ["Hf", 0.9252, 0.2244, 0.6262], ["O", 0.4371, 0.9546, 0.5016], ["O", 0.9474, 0.3982, 0.635], ["Hf", 0.128, 0.0313, 0.8146], ["O", 0.8752, 0.7756, 0.7564], ["O", 0.4446, 0.82, 0.6547], ["Hf", 0.4139, 0.5957, 0.7323], ["Hf", 0.1471, 0.6823, 0.5573], ["O", 0.191, 0.4721, 0.9544], ["O", 0.4685, 0.0032, 0.5925], ["O", 0.6288, 0.9341, 0.7478], ["Hf", 0.138, 0.6292, 0.925], ["O", 0.375, 0.7175, 0.781], ["O", 0.1709, 0.395, 0.8327], ["O", 0.8399, 0.2303, 0.6917], ["O", 0.3614, 0.1522, 0.6595], ["O", 0.6552, 0.0725, 0.6607], ["O", 0.2348, 0.8028, 0.5975], ["O", 0.3231, 0.2511, 0.8999], ["O", 0.2515, 0.002, 0.8645], ["O", 0.1025, 0.1008, 0.7524], ["Hf", 0.0899, 0.9203, 0.6112], ["Hf", 0.2934, 0.8429, 0.6827], ["O", 0.7498, 0.6886, 0.601], ["O", 0.7259, 0.1522, 0.883], ["Hf", 0.7247, 0.0845, 0.717], ["O", 0.134, 0.3585, 0.7491], ["O", 0.1457, 0.6694, 0.989], ["O", 0.3856, 0.3756, 0.9844], ["O", 0.9657, 0.759, 0.9492], ["Hf", 0.2809, 0.329, 0.7848], ["O", 0.8012, 0.9511, 0.9498], ["Hf", 0.7418, 0.3031, 0.9233], ["O", 0.9035, 0.406, 0.7434], ["O", 0.0318, 0.0563, 0.5082], ["O", 0.7788, 0.4657, 0.9488], ["O", 0.7349, 0.3042, 0.506], ["Hf", 0.603, 0.756, 0.645], ["Hf", 0.647, 0.0552, 0.5957], ["O", 0.2171, 0.2279, 0.5016], ["O", 0.9031, 0.5578, 0.8204], ["Hf", 0.6201, 0.6146, 0.5535], ["Hf", 0.6364, 0.0337, 0.9166], ["Hf", 0.6598, 0.3274, 0.5612], ["Hf", 0.4157, 0.4843, 0.6108], ["Hf", 0.2077, 0.1292, 0.6993], ["O", 0.7449, 0.4786, 0.5747], ["O", 0.7454, 0.6691, 0.892], ["O", 0.9799, 0.0688, 0.843], ["Hf", 0.3827, 0.1406, 0.8541], ["O", 0.6194, 0.1111, 0.475], ["O", 0.3814, 0.4817, 0.7816], ["O", 0.5807, 0.2641, 0.9469], ["O", 0.0281, 0.5676, 0.5827], ["O", 0.2711, 0.54, 0.8878], ["Hf", 0.8673, 0.1946, 0.834], ["O", 0.3333, 0.239, 0.7313], ["O", 0.6268, 0.0637, 0.9799], ["O", 0.7396, 0.7834, 0.6853], ["O", 0.6124, 0.2523, 0.7166], ["O", 0.7759, 0.0019, 0.5539], ["O", 0.8704, 0.3374, 0.8762], ["Hf", 0.1009, 0.6144, 0.6894], ["Hf", 0.0398, 0.465, 0.7921], ["Hf", 0.467, 0.8837, 0.783], ["O", 0.9976, 0.5505, 0.9044], ["O", 0.4807, 0.7798, 0.9354], ["O", 0.8657, 0.2325, 0.962], ["Hf", 0.9758, 0.2405, 0.7379], ["O", 0.736, 0.4863, 0.6731], ["O", 0.2653, 0.7749, 0.5142], ["Hf", 0.5478, 0.4376, 0.8246], ["O", 0.2491, 0.1695, 0.8129], ["O", 0.4658, 0.3183, 0.6244], ["O", 0.2774, 0.6692, 0.7011], ["O", 0.3471, 0.9233, 0.7342], ["Hf", 0.8436, 0.5413, 0.6259], ["O", 0.0681, 0.211, 0.6778], ["O", 0.0184, 0.8111, 0.5615], ["O", 0.6277, 0.6309, 0.9792], ["O", 0.4468, 0.2935, 0.8243], ["O", 0.7381, 0.7345, 0.5191], ["O", 0.2443, 0.0401, 0.5724], ["O", 0.9357, 0.6458, 0.6672], ["O", 0.1948, 0.9869, 0.6631], ["O", 0.545, 0.1918, 0.5665], ["Hf", 0.1213, 0.1578, 0.5487], ["O", 0.0954, 0.7988, 0.6747], ["Hf", 0.3794, 0.1646, 0.5946], ["O", 0.2268, 0.76, 0.8907], ["Hf", 0.7384, 0.3843, 0.7229], ["O", 0.0231, 0.083, 0.6026], ["O", 0.6159, 0.7716, 0.809], ["O", 0.1084, 0.8713, 0.7915], ["Hf", 0.2061, 0.3704, 0.8976], ["O", 0.5602, 0.6883, 0.7209], ["O", 0.7616, 0.2206, 0.6001], ["O", 0.1173, 0.628, 0.4897], ["O", 0.5203, 0.4533, 0.5595], ["O", 0.4659, 0.0299, 0.9013], ["Hf", 0.5796, 0.7373, 0.8716], ["Hf", 0.0067, 0.7382, 0.8014], ["O", 0.985, 0.2866, 0.8038], ["Hf", 0.6969, 0.7734, 0.7504], ["O", 0.9141, 0.8867, 0.6278], ["Hf", 0.3082, 0.6589, 0.8401], ["O", 0.0895, 0.0993, 0.9839], ["O", 0.4965, 0.7464, 0.5598], ["O", 0.5408, 0.6013, 0.6214], ["O", 0.585, 0.5713, 0.4894], ["Hf", 0.1172, 0.4206, 0.6019], ["O", 0.1645, 0.4733, 0.6601], ["Hf", 0.8435, 0.8135, 0.9061], ["O", 0.0511, 0.6043, 0.7483], ["O", 0.4672, 0.033, 0.8111]]}, "structure_after_r2scan": {"lattice_angstrom": [[11.361, 0.0, 0.0], [0.0, 11.361, 0.0], [0.0, 0.0, 30.891]], "sites_fractional": [["Ge", 0.9822, 0.988, 0.4636], ["Ge", 0.2839, 0.2921, 0.456], ["Ge", 0.0096, 0.5032, 0.4787], ["Ge", 0.2275, 0.728, 0.4635], ["Ge", 0.5092, 0.0145, 0.4586], ["Ge", 0.7147, 0.2274, 0.4578], ["Ge", 0.4994, 0.4908, 0.4577], ["Ge", 0.7798, 0.7659, 0.4675], ["Ge", 0.1208, 0.3953, 0.4163], ["Ge", 0.3751, 0.131, 0.4125], ["Ge", 0.1217, 0.8752, 0.4174], ["Ge", 0.3746, 0.6262, 0.4158], ["Ge", 0.6244, 0.374, 0.4101], ["Ge", 0.8739, 0.1266, 0.4165], ["Ge", 0.6304, 0.8709, 0.4177], ["Ge", 0.8877, 0.6166, 0.4199], ["Ge", 0.0037, 0.254, 0.3711], ["Ge", 0.2487, 0.9992, 0.3699], ["Ge", 0.9981, 0.7483, 0.3705], ["Ge", 0.2512, 0.5026, 0.3683], ["Ge", 0.4999, 0.2496, 0.3662], ["Ge", 0.7508, 0.9993, 0.37], ["Ge", 0.5017, 0.7518, 0.3702], ["Ge", 0.7558, 0.5044, 0.3698], ["Ge", 0.125, 0.125, 0.3218], ["Ge", 0.375, 0.375, 0.3218], ["Ge", 0.125, 0.625, 0.3218], ["Ge", 0.375, 0.875, 0.3218], ["Ge", 0.625, 0.125, 0.3218], ["Ge", 0.875, 0.375, 0.3218], ["Ge", 0.625, 0.625, 0.3218], ["Ge", 0.875, 0.875, 0.3218], ["Ge", 0.0, 0.0, 0.2758], ["Ge", 0.25, 0.25, 0.2758], ["Ge", 0.0, 0.5, 0.2758], ["Ge", 0.25, 0.75, 0.2758], ["Ge", 0.5, 0.0, 0.2758], ["Ge", 0.75, 0.25, 0.2758], ["Ge", 0.5, 0.5, 0.2758], ["Ge", 0.75, 0.75, 0.2758], ["Ge", 0.125, 0.375, 0.2299], ["Ge", 0.375, 0.125, 0.2299], ["Ge", 0.125, 0.875, 0.2299], ["Ge", 0.375, 0.625, 0.2299], ["Ge", 0.625, 0.375, 0.2299], ["Ge", 0.875, 0.125, 0.2299], ["Ge", 0.625, 0.875, 0.2299], ["Ge", 0.875, 0.625, 0.2299], ["Ge", 0.0, 0.25, 0.1839], ["Ge", 0.25, 0.0, 0.1839], ["Ge", 0.0, 0.75, 0.1839], ["Ge", 0.25, 0.5, 0.1839], ["Ge", 0.5, 0.25, 0.1839], ["Ge", 0.75, 0.0, 0.1839], ["Ge", 0.5, 0.75, 0.1839], ["Ge", 0.75, 0.5, 0.1839], ["Ge", 0.125, 0.125, 0.1379], ["Ge", 0.375, 0.375, 0.1379], ["Ge", 0.125, 0.625, 0.1379], ["Ge", 0.375, 0.875, 0.1379], ["Ge", 0.625, 0.125, 0.1379], ["Ge", 0.875, 0.375, 0.1379], ["Ge", 0.625, 0.625, 0.1379], ["Ge", 0.875, 0.875, 0.1379], ["Ge", 0.9906, 0.0086, 0.0948], ["Ge", 0.2514, 0.2458, 0.0905], ["Ge", 0.0034, 0.4925, 0.0898], ["Ge", 0.2504, 0.7507, 0.0906], ["Ge", 0.5008, 0.9975, 0.0888], ["Ge", 0.7525, 0.2493, 0.091], ["Ge", 0.4992, 0.5054, 0.0898], ["Ge", 0.7525, 0.7445, 0.0921], ["Ge", 0.1158, 0.3541, 0.0417], ["Ge", 0.3804, 0.1298, 0.0405], ["Ge", 0.1189, 0.8878, 0.0525], ["Ge", 0.374, 0.6303, 0.0397], ["Ge", 0.6309, 0.3797, 0.0453], ["Ge", 0.8899, 0.1405, 0.0439], ["Ge", 0.6296, 0.8653, 0.0443], ["Ge", 0.8818, 0.6253, 0.045], ["Ge", 0.0195, 0.2337, 0.9765], ["Ge", 0.2169, 0.0232, 0.0044], ["Ge", 0.0178, 0.7536, 0.0043], ["Ge", 0.2765, 0.4607, 0.0061], ["Ge", 0.5046, 0.2698, 0.9949], ["Ge", 0.754, 0.0054, 0.0064], ["Ge", 0.5213, 0.7369, 0.9905], ["Ge", 0.7345, 0.5274, 0.9988], ["O", 0.3962, 0.3848, 0.4786], ["O", 0.0209, 0.2934, 0.572], ["O", 0.8062, 0.1837, 0.7737], ["O", 0.2453, 0.2745, 0.5884], ["Hf", 0.3446, 0.9019, 0.9076], ["O", 0.4413, 0.4611, 0.6903], ["Hf", 0.9303, 0.8268, 0.6913], ["O", 0.4273, 0.825, 0.8512], ["O", 0.8741, 0.9851, 0.7128], ["O", 0.0845, 0.287, 0.9289], ["O", 0.2704, 0.5398, 0.5819], ["O", 0.9421, 0.8118, 0.8571], ["Hf", 0.4629, 0.2836, 0.6915], ["Hf", 0.8329, 0.8413, 0.5748], ["O", 0.4954, 0.5998, 0.8526], ["Hf", 0.3918, 0.8727, 0.5579], ["O", 0.6439, 0.4621, 0.7723], ["Hf", 0.8493, 0.5282, 0.8805], ["O", 0.2834, 0.9355, 0.9647], ["O", 0.8854, 0.8756, 0.4828], ["O", 0.6754, 0.878, 0.6101], ["O", 0.679, 0.8997, 0.8865], ["O", 0.6729, 0.4302, 0.8714], ["O", 0.1468, 0.6313, 0.8244], ["Hf", 0.9322, 0.2246, 0.6283], ["O", 0.4376, 0.9546, 0.5029], ["O", 0.9649, 0.3967, 0.6387], ["Hf", 0.1302, 0.0392, 0.8189], ["O", 0.8861, 0.7756, 0.7586], ["O", 0.4538, 0.8259, 0.6575], ["Hf", 0.4297, 0.5992, 0.735], ["Hf", 0.1558, 0.6808, 0.5598], ["O", 0.201, 0.4809, 0.9562], ["O", 0.473, 0.999, 0.5923], ["O", 0.6314, 0.9442, 0.7467], ["Hf", 0.1514, 0.6338, 0.9247], ["O", 0.379, 0.7263, 0.7794], ["O", 0.1774, 0.3973, 0.8358], ["O", 0.8548, 0.2295, 0.6928], ["O", 0.3719, 0.1409, 0.6624], ["O", 0.6672, 0.0749, 0.6606], ["O", 0.2448, 0.8012, 0.6006], ["O", 0.3345, 0.2597, 0.9009], ["O", 0.2562, 0.0113, 0.8678], ["O", 0.1078, 0.104, 0.7556], ["Hf", 0.1054, 0.9308, 0.607], ["Hf", 0.2978, 0.8395, 0.6835], ["O", 0.7613, 0.684, 0.6045], ["O", 0.7318, 0.1609, 0.882], ["Hf", 0.7365, 0.0879, 0.7185], ["O", 0.1431, 0.3726, 0.7507], ["O", 0.1487, 0.6849, 0.9865], ["O", 0.3943, 0.3769, 0.9827], ["O", 0.9558, 0.7774, 0.9522], ["Hf", 0.2873, 0.3344, 0.7881], ["O", 0.796, 0.9663, 0.9511], ["Hf", 0.7462, 0.3115, 0.9218], ["O", 0.9122, 0.4103, 0.7463], ["O", 0.0394, 0.0548, 0.5093], ["O", 0.7882, 0.4734, 0.948], ["O", 0.7385, 0.3049, 0.5059], ["Hf", 0.6116, 0.755, 0.6499], ["Hf", 0.6547, 0.0535, 0.5979], ["O", 0.221, 0.229, 0.5011], ["O", 0.9101, 0.5689, 0.8223], ["Hf", 0.6272, 0.6136, 0.5568], ["Hf", 0.6412, 0.0498, 0.9207], ["Hf", 0.6682, 0.3271, 0.5625], ["Hf", 0.4202, 0.4875, 0.6159], ["Hf", 0.2248, 0.1131, 0.7046], ["O", 0.7546, 0.4766, 0.5768], ["O", 0.7495, 0.681, 0.892], ["O", 0.9772, 0.0704, 0.8457], ["Hf", 0.3887, 0.1444, 0.856], ["O", 0.6136, 0.1197, 0.4768], ["O", 0.386, 0.4904, 0.7849], ["O", 0.586, 0.2572, 0.9444], ["O", 0.0362, 0.5655, 0.5832], ["O", 0.2803, 0.5452, 0.888], ["Hf", 0.8699, 0.2002, 0.8348], ["O", 0.3368, 0.2404, 0.7339], ["O", 0.6202, 0.0673, 0.9854], ["O", 0.7568, 0.7805, 0.6877], ["O", 0.6201, 0.2537, 0.7169], ["O", 0.7872, 0.9996, 0.559], ["O", 0.8756, 0.3483, 0.8749], ["Hf", 0.1151, 0.6058, 0.6939], ["Hf", 0.0435, 0.4669, 0.7968], ["Hf", 0.4692, 0.8938, 0.7821], ["O", 0.006, 0.5617, 0.9049], ["O", 0.4898, 0.7844, 0.9347], ["O", 0.8669, 0.2359, 0.96], ["Hf", 0.9971, 0.2492, 0.7376], ["O", 0.7463, 0.4808, 0.675], ["O", 0.2712, 0.7748, 0.5162], ["Hf", 0.5508, 0.4448, 0.8264], ["O", 0.2521, 0.1772, 0.8154], ["O", 0.4557, 0.3182, 0.6276], ["O", 0.2959, 0.6617, 0.6997], ["O", 0.3423, 0.9416, 0.7333], ["Hf", 0.8549, 0.5371, 0.6289], ["O", 0.092, 0.2082, 0.6809], ["O", 0.031, 0.8109, 0.5626], ["O", 0.6301, 0.6297, 0.9778], ["O", 0.4531, 0.298, 0.8247], ["O", 0.7519, 0.7318, 0.5233], ["O", 0.244, 0.0355, 0.5731], ["O", 0.9528, 0.641, 0.6689], ["O", 0.1962, 0.9797, 0.6622], ["O", 0.5507, 0.1924, 0.5705], ["Hf", 0.1269, 0.1644, 0.5491], ["O", 0.1119, 0.7874, 0.6872], ["Hf", 0.3848, 0.1609, 0.5983], ["O", 0.2367, 0.7652, 0.8916], ["Hf", 0.7474, 0.384, 0.7267], ["O", 0.0276, 0.0879, 0.6026], ["O", 0.6196, 0.7808, 0.8079], ["O", 0.122, 0.877, 0.7974], ["Hf", 0.213, 0.3736, 0.9007], ["O", 0.5734, 0.6948, 0.7215], ["O", 0.7718, 0.2219, 0.6005], ["O", 0.1241, 0.6263, 0.4915], ["O", 0.5275, 0.4536, 0.5652], ["O", 0.4725, 0.0374, 0.9029], ["Hf", 0.5847, 0.7486, 0.8719], ["Hf", 0.0158, 0.7421, 0.8047], ["O", 0.9974, 0.2852, 0.8049], ["Hf", 0.7093, 0.7863, 0.7516], ["O", 0.9352, 0.8845, 0.6301], ["Hf", 0.3165, 0.6669, 0.8407], ["O", 0.0944, 0.0933, 0.9793], ["O", 0.5062, 0.7458, 0.5588], ["O", 0.5461, 0.6056, 0.6244], ["O", 0.591, 0.5659, 0.4939], ["Hf", 0.1288, 0.4201, 0.6028], ["O", 0.185, 0.4725, 0.6595], ["Hf", 0.8433, 0.83, 0.9071], ["O", 0.061, 0.6042, 0.753], ["O", 0.4667, 0.04, 0.8105]]}, "definitions": "The barrier for holes is the channel's valence edge less the insulator's, and that for electrons is the insulator's conduction edge less the channel's. By our own rule, the glass's valence edge passes over one filled level for every 20 anions, which in oxides usually puts it 0.2 to 0.7 eV under the highest, and with nitrogen can put it further. Its conduction edge passes over up to as many empty levels that are spread over fewer than ten atoms.", "run_times": ["r²SCAN and HSE06 on the channel's crystal in our DFT code (8 atoms): 44 s on 16 vCPUs (Intel Xeon).", "melt, quench and vibrations of the glass with PET-MAD, 6 runs (99 atoms): 858 to 1,550 s each on 4 vCPUs (AMD EPYC, Intel Xeon).", "r²SCAN relaxation of the glass in our DFT code, 6 runs (99 atoms): 121 to 575 s each on 16 vCPUs (AMD EPYC, Intel Xeon).", "levels of the glass in our DFT code, once with HSE06 and twice with dielectric-dependent PBE0, 6 runs (99 atoms): 457 to 883 s each on 16 vCPUs (AMD EPYC, Intel Xeon).", "melt and quench of the insulator on the channel with PET-MAD, 10 runs (227 atoms): 602 to 954 s each on 16 vCPUs (AMD EPYC, Intel Xeon).", "r²SCAN dynamics of the stack in our DFT code, 390 runs (227 atoms): 881 to 5,518 s each on 16 vCPUs (AMD EPYC, Intel Xeon).", "r²SCAN relaxation of the stack in our DFT code, 20 runs (227 atoms): 292 to 888 s each on 16 vCPUs (AMD EPYC, Intel Xeon)."]}